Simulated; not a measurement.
{"formula": "Ca2Ru2Ga", "space_group": "Immm", "property": "relaxed structure and formation energy", "method": {"name": "r²SCAN", "program": "dft", "known_error": "On alloys and other crystals with few anions or none in our tests, it missed measured formation enthalpies by 0.05 eV per atom and volumes by 1.5% on average. Its competing phases and elements may have used any of our builds. Put on one zero, their energies agreed within 0.13 meV per atom in nine of ten, but about one magnetic run in fifty ended in another state."}, "notes": ["A learned potential took the relaxation's first steps, and DFT finished it. No distortion of lower symmetry was looked for, except any that an order of spins or orbitals brings, so the crystal may be unstable against one.", "The hull is built from a list of measured and predicted phases of these elements, in the same method. Most of those were relaxed by a learned potential and then loosely by DFT, which in a few left the potential's cell as it was.", "In our tests the cohesive energies of 22 transition metals missed by 0.4 eV per atom on average, and a compound carries its elements' errors in proportion.", "The states at the Fermi level are averaged over about 0.1 eV.", "The formation energy is relative to fcc Ca, hcp Ru and α-Ga.", "Our list of phases has no other structure of this formula, so none was compared."], "structure": {"cell": {"a": 4.354, "b": 5.049, "c": 9.431}, "sites": [["Ca", "4i", 0, 0, 0.3031], ["Ru", "4g", 0, 0.2654, 0], ["Ga", "2b", 0, 0.5, 0.5]], "relaxed_in": "r²SCAN", "before_relaxation": {"source": "a calculated one from the Alexandria database", "space_group": "Immm", "cell": {"a": 4.34, "b": 5.203, "c": 9.313}, "sites": [["Ca", "4i", 0, 0, 0.3021], ["Ru", "4g", 0, 0.2656, 0], ["Ga", "2b", 0, 0.5, 0.5]]}}, "values": {"formation_energy_eV_per_atom": -0.227, "energy_above_hull_meV_per_atom": 22, "cohesive_energy_eV_per_atom": 4.15, "band_gap_eV": 0.0, "states_at_fermi_level_per_eV_per_atom": 0.39, "unenhanced_sommerfeld_coefficient_mJ_per_K2_per_mol_of_atoms": 0.92, "density_g_per_cm3": 5.64, "volume_Å3_per_atom": 20.73, "magnetic_order": "none", "dimensions_of_bonding": 3, "is_polar": false, "nearest_neighbours_Å": {"Ru–Ru": 2.37, "Ru–Ga": 2.56, "Ca–Ru": 3.1}, "neighbours": {"Ca": "6 Ru (4 at 3.10 and 2 at 3.16 Å), 4 Ga (2 at 3.13 and 2 at 3.59 Å) and 4 Ca at 3.48 Å", "Ru": "2 Ru at 2.37 and 2.68 Å, 2 Ga at 2.56 Å and 6 Ca (4 at 3.10 and 2 at 3.16 Å)", "Ga": "4 Ru at 2.56 Å and 8 Ca (4 at 3.13 and 4 at 3.59 Å) [distorted icosahedron]"}, "lowest_mixture_of_other_formulas": [{"formula": "Ca28Ga11", "space_group": "Imm2", "share_of_atoms": 0.459, "formation_energy_eV_per_atom": -0.362, "structure_is_from": "the Materials Project"}, {"formula": "Ru", "share_of_atoms": 0.353}, {"formula": "Ca3Ru2Ga3", "space_group": "Pnma", "share_of_atoms": 0.188, "formation_energy_eV_per_atom": -0.438, "structure_is_from": "Alexandria"}], "energy_above_that_mixture_meV_per_atom": 22}, "notes_on_the_results": {"notes": ["No lower state came from starting with parallel spins."]}, "run_times": {"relaxation_and_ground_state": ["The learned potential PET-MAD, first guess at the structure, which DFT may not use (5 atoms): 11 s on 4 vCPUs (AMD EPYC).", "r²SCAN single point, 5 runs (5 atoms): from 6 s (320 k-points, light settings) to 13 s (864 k-points) on 4 vCPUs (AMD EPYC), summing to 46 s.", "r²SCAN relaxation (5 atoms, 432 k-points, 5 steps): 16 s on 4 vCPUs (AMD EPYC).", "r²SCAN relaxation (5 atoms, 864 k-points, 4 steps): 9 s on 16 vCPUs (AMD EPYC).", "r²SCAN single point with band energies (5 atoms, 432 k-points, bands at 326 k-points): 22 s on 4 vCPUs (AMD EPYC).", "Together these used 8.7 vCPU-minutes."]}}